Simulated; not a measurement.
{"material": "LuZn3", "space_group": "Pnma (62)", "method": "Plane-wave PAW DFT in our DFT code, on a perfect, fully ordered crystal, which may really be disordered, or stable only at another pressure or temperature. The main method, r²SCAN, relaxed it at 0 K within its space group, and searched its primitive cell for a lower electronic or magnetic state. Its Fermi surface is in r²SCAN, PBEsol, LAK (the meta-GGA of Lebeda, Aschebrock and Kümmel), HSE06 and r²SCAN with spin–orbit coupling, all from that structure and any moments, with no further search. Spin–orbit coupling is left out unless it's named. The interpolated bands were cut into sheets at a row of energies, for a thermal mean at 295 K, and Chambers's formula was summed over the electrons' semiclassical orbits on them, without magnetic breakdown. Except in any section on phonons, the scattering isn't calculated. Every state is assumed to have either the same mean free path λ or the same relaxation time, whose size then cancels from the weak-field Hall coefficient. In r²SCAN, PBEsol, LAK, HSE06 and r²SCAN with spin–orbit coupling the sheets are the program's coarser ones, since the run with the usual ones failed. The Hall tensors for assumed scattering in r²SCAN, PBEsol, LAK, HSE06 and r²SCAN with spin–orbit coupling, at 295 K, and any bands' parts of them, come instead from further runs, in which our own code summed the weak-field limit of Chambers's formula over the sheets' triangles, with no orbits. Those sheets were cut at the usual accuracy, though in r²SCAN, PBEsol, LAK, HSE06 and r²SCAN with spin–orbit coupling without the program's optional refinement.", "definitions": "The Hall tensor R is that of E = (R B) × J, and is negative for electrons. Its mean is a third of its trace. The Hall density is 1/|eR|, from that mean, and counts the carriers only for a single round pocket. ρλ is the resistivity times an equal path, and its mean is that of the mean conductivity. The Hall mobility is the size of the mean R over the mean resistivity, so in an anisotropic metal it mixes directions. It's left out where the anisotropy is extreme, or puts it above the mobility for every choice of axes. The ballistic conductance is per area of the named plane. x lies along a, y in the plane of a and b, and z at right angles to both.", "tests": "Our tests, as shares of a Hall tensor's largest component (or of 0.5e-10 m³/C, if that is more), for assumed scattering: in the main method, finer meshes and sheets moved about 4,000 metals' tensors at 0 K by a median 0.3%, about one in 100 by over 10%, and the worst by 56%. Our own sum over the triangles stands in for the orbits where the usual sheets failed, where ρλ differs over tenfold between directions, or where the tensors at 0 and 295 K lie very far apart. In PBEsol, VASP with BoltzTraP2 repeated 131 cells of up to 8 atoms within a median 2.5% for equal paths and 5% for equal times, though a tenth were over about 20% off, and the worst 73%. The finer settings moved the mean transverse magnetoresistance at 100 T nm by a median 0.3% of itself and up to 20%, where it's over 0.001%. HSE06's k-mesh is twice as coarse as the others', and neither it nor the phonons' meshes were tested.", "lab_check": "Our Hall coefficients missed their lab check, which was fixed beforehand for equal paths. In 15 nonmagnetic compounds at room temperature, two of them silicides and none an aluminide, the main method's differed from the measured ones by a median 59%, with one sign wrong, and 5 of 14 elements' signs were wrong too. For equal times the compounds' differed by 57%, with no sign wrong. With the phonons' own scattering they differed by 39%, with no sign wrong, in the 14 that gave a value. Most of the measurements are of films or were read off figures, and three doubtful ones were left out. Other studies of three of our worst misses, which we looked for only afterwards, differ from those used by up to tenfold and lie nearer to ours, so these figures may overstate our errors up to twofold.", "series": ["The Lu–Zn system: Hall coefficients"], "doubts": ["Some of these results are doubtful; see the notes after them."], "with_the_phonons'_scattering": "Its phonons weren't calculated, so its stability is unchecked too.", "Hall_coefficient_at_295_K_for_assumed_scattering_1e-10_m3_C": {"r²SCAN": {"equal_mean_free_paths": {"field along a": 2.6, "field along b": -0.208, "field along c": 6.08, "mean": 2.83}, "equal_relaxation_times": {"field along a": 5.63, "field along b": 0.129, "field along c": 4.16, "mean": 3.31}}, "PBEsol": {"equal_mean_free_paths": {"field along a": 2.38, "field along b": 0.028, "field along c": 5.92, "mean": 2.78}, "equal_relaxation_times": {"field along a": 5.37, "field along b": 0.205, "field along c": 4.0, "mean": 3.19}}, "LAK": {"equal_mean_free_paths": {"field along a": 2.71, "field along b": -0.398, "field along c": 6.14, "mean": 2.82}, "equal_relaxation_times": {"field along a": 5.59, "field along b": 0.034, "field along c": 4.13, "mean": 3.25}}, "HSE06": {"equal_mean_free_paths": {"field along a": 2.48, "field along b": -1.87, "field along c": 5.96, "mean": 2.19}, "equal_relaxation_times": {"field along a": 5.5, "field along b": -1.33, "field along c": 4.04, "mean": 2.74}}, "r²SCAN with spin–orbit coupling": {"equal_mean_free_paths": {"field along a": 2.59, "field along b": -0.161, "field along c": 5.99, "mean": 2.81}, "equal_relaxation_times": {"field along a": 5.58, "field along b": 0.209, "field along c": 4.13, "mean": 3.31}}}, "its_mean_for_equal_paths": {"sign": "All 5 methods with a value have it positive, though they share that assumption.", "range_across_methods_1e-10_m3_C": 0.64, "as_percent_of_their_mean_size": 24.0}, "from_that_mean": {"r²SCAN": {"sign": "as of holes", "Hall_density_1e22_per_cm3": 2.21, "Hall_density_per_atom": 0.379, "Hall_mobility_for_each_nm_of_path_cm2_V_s": 1.74}, "PBEsol": {"sign": "as of holes", "Hall_density_1e22_per_cm3": 2.25, "Hall_density_per_atom": 0.385, "Hall_mobility_for_each_nm_of_path_cm2_V_s": 1.71}, "LAK": {"sign": "as of holes", "Hall_density_1e22_per_cm3": 2.22, "Hall_density_per_atom": 0.38, "Hall_mobility_for_each_nm_of_path_cm2_V_s": 1.74}, "HSE06": {"sign": "as of holes", "Hall_density_1e22_per_cm3": 2.85, "Hall_density_per_atom": 0.489, "Hall_mobility_for_each_nm_of_path_cm2_V_s": 1.34}, "r²SCAN with spin–orbit coupling": {"sign": "as of holes", "Hall_density_1e22_per_cm3": 2.22, "Hall_density_per_atom": 0.381, "Hall_mobility_for_each_nm_of_path_cm2_V_s": 1.7}}, "by_band_in_r²SCAN_for_equal_paths": {"about": "The bands near the Fermi level, upwards in energy, but for those with next to no part. Two that a screw axis sticks together on a face of the zone count as one.", "bands": [{"percent_of_the_conductivity": 13.1, "part_of_the_mean_Hall_coefficient_1e-10_m3_C": 2.33}, {"percent_of_the_conductivity": 51.1, "part_of_the_mean_Hall_coefficient_1e-10_m3_C": 1.24}, {"percent_of_the_conductivity": 35.8, "part_of_the_mean_Hall_coefficient_1e-10_m3_C": -0.749}]}, "magnetoresistance": {"about": "The rise of the resistivity in a field, in % and to no finer than 0.001, for equal paths. It depends only on the field times the path. A mean is over fields and currents along x, y and z. These values have no lab check.", "transverse_mean": {"r²SCAN": {"100 T nm": 2.8, "1000 T nm": 55.0}, "PBEsol": {"100 T nm": 2.8, "1000 T nm": 56.0}, "LAK": {"100 T nm": 2.9, "1000 T nm": 56.0}, "HSE06": {"100 T nm": 2.7, "1000 T nm": 53.0}, "r²SCAN with spin–orbit coupling": {"100 T nm": 4.5, "1000 T nm": 77.0}}, "longitudinal_mean": {"r²SCAN": {"100 T nm": 0.89, "1000 T nm": 15.0}, "PBEsol": {"100 T nm": 0.88, "1000 T nm": 15.0}, "LAK": {"100 T nm": 0.89, "1000 T nm": 15.0}, "HSE06": {"100 T nm": 0.82, "1000 T nm": 15.0}, "r²SCAN with spin–orbit coupling": {"100 T nm": 0.82, "1000 T nm": 11.0}}, "in_r²SCAN_at_100_T_nm": {"field along x": {"current along x": 0.88, "current along y": 0.56, "current along z": 3.5}, "field along y": {"current along x": 4.6, "current along y": 0.51, "current along z": 3.5}, "field along z": {"current along x": 4.0, "current along y": 0.88, "current along z": 1.3}}}, "Fermi_surface": {"r²SCAN": {"rho_lambda_1e-16_ohm_m2": {"along a": 15.2, "along b": 12.8, "along c": 24.8, "mean": 16.3}, "mean_speed_1e5_m_s": 5.79, "ballistic_conductance_1e15_S_m2": {"(001)": 0.328, "(100)": 0.464, "(010)": 0.53, "(110)": 0.52, "(101)": 0.46, "(011)": 0.511, "(111)": 0.508}}, "PBEsol": {"rho_lambda_1e-16_ohm_m2": {"along a": 15.5, "along b": 12.8, "along c": 23.5, "mean": 16.2}, "mean_speed_1e5_m_s": 5.28, "ballistic_conductance_1e15_S_m2": {"(001)": 0.341, "(100)": 0.456, "(010)": 0.529, "(110)": 0.519, "(101)": 0.458, "(011)": 0.512, "(111)": 0.508}}, "LAK": {"rho_lambda_1e-16_ohm_m2": {"along a": 14.8, "along b": 12.9, "along c": 25.0, "mean": 16.2}, "mean_speed_1e5_m_s": 6.02, "ballistic_conductance_1e15_S_m2": {"(001)": 0.327, "(100)": 0.472, "(010)": 0.527, "(110)": 0.521, "(101)": 0.466, "(011)": 0.509, "(111)": 0.51}}, "HSE06": {"rho_lambda_1e-16_ohm_m2": {"along a": 15.2, "along b": 12.8, "along c": 25.2, "mean": 16.4}, "mean_speed_1e5_m_s": 6.54, "ballistic_conductance_1e15_S_m2": {"(001)": 0.324, "(100)": 0.461, "(010)": 0.527, "(110)": 0.518, "(101)": 0.457, "(011)": 0.508, "(111)": 0.506}}, "r²SCAN with spin–orbit coupling": {"rho_lambda_1e-16_ohm_m2": {"along a": 15.8, "along b": 12.7, "along c": 25.3, "mean": 16.5}, "mean_speed_1e5_m_s": 5.73, "ballistic_conductance_1e15_S_m2": {"(001)": 0.321, "(100)": 0.448, "(010)": 0.527, "(110)": 0.515, "(101)": 0.448, "(011)": 0.509, "(111)": 0.503}}}, "at_0_K": {"Hall_coefficient_1e-10_m3_C": {"r²SCAN": {"equal_mean_free_paths": {"field along a": 2.73, "field along b": 0.082, "field along c": 6.24, "mean": 3.02}, "equal_relaxation_times": {"field along a": 5.72, "field along b": 0.023, "field along c": 4.22, "mean": 3.32}}}, "largest_change_of_a_component_with_finer_meshes_and_sheets_in_r²SCAN": {"equal_mean_free_paths": {"1e-10_m3_C": 0.022, "percent_of_the_largest_component": 0.4}, "equal_relaxation_times": {"1e-10_m3_C": 0.015, "percent_of_the_largest_component": 0.3}}}, "copper_calculated_likewise": {"Hall_coefficient_at_295_K_1e-10_m3_C": {"with_the_phonons'_scattering": {"r²SCAN": -0.399, "PBEsol": -0.389, "RPBE": -0.477}, "equal_mean_free_paths": {"r²SCAN": -0.357, "PBEsol": -0.358, "LAK": -0.35, "HSE06": -0.375}, "equal_relaxation_times": {"r²SCAN": -0.452, "PBEsol": -0.453, "LAK": -0.444, "HSE06": -0.472}}, "transverse_magnetoresistance_at_100_T_nm_percent": {"r²SCAN": 0.027, "PBEsol": 0.027, "LAK": 0.027, "HSE06": 0.028}}, "structure_in_r²SCAN": {"conventional_cell": {"lengths_A": [6.5675, 4.2441, 9.8446], "angles_deg": [90.0, 90.0, 90.0]}, "primitive_vectors_A": [[6.5675, 0.0, 0.0], [0.0, 4.2441, 0.0], [0.0, 0.0, 9.8446]], "fractional_sites": [["Lu", 0.222, 0.25, 0.1648], ["Lu", 0.278, 0.75, 0.6648], ["Lu", 0.778, 0.75, 0.8352], ["Lu", 0.722, 0.25, 0.3352], ["Zn", 0.079, 0.25, 0.8535], ["Zn", 0.421, 0.75, 0.3535], ["Zn", 0.921, 0.75, 0.1465], ["Zn", 0.579, 0.25, 0.6465], ["Zn", 0.281, 0.25, 0.4578], ["Zn", 0.219, 0.75, 0.9578], ["Zn", 0.719, 0.75, 0.5422], ["Zn", 0.781, 0.25, 0.0422], ["Zn", 0.4607, 0.25, 0.8964], ["Zn", 0.0393, 0.75, 0.3964], ["Zn", 0.5393, 0.75, 0.1036], ["Zn", 0.9607, 0.25, 0.6036]]}, "notes_on_the_results": {"doubts": ["In HSE06 the program warned of a possible lower state, with a gap or unpaired spins, though true metals can get that warning too. None was searched for.", "For a field along at least one axis, the Hall coefficient's sign depends on the scattering."]}, "run_times": ["r²SCAN relaxation of the crystal, with a search for lower electronic states, in our DFT code (16 atoms): 329 s on 32 vCPUs (Intel Xeon).", "r²SCAN Fermi sheets at 295 K, with their orbits in a magnetic field, in our DFT code, in which at least one calculation stopped for want of memory: 597 s on 16 vCPUs (Intel Xeon).", "r²SCAN Fermi sheets at 295 K, with their orbits in a magnetic field, in our DFT code (16 atoms): 104 s on 16 vCPUs (AMD EPYC).", "r²SCAN Fermi sheets at 0 K, with their orbits in a magnetic field, in our DFT code, 2 runs (16 atoms): 238 to 348 s each on 16 vCPUs (Intel Xeon).", "PBEsol Fermi sheets at 295 K, with their orbits in a magnetic field, in our DFT code, in which at least one calculation stopped for want of memory: 371 s on 16 vCPUs (Intel Xeon).", "PBEsol Fermi sheets at 295 K, with their orbits in a magnetic field, in our DFT code (16 atoms): 279 s on 16 vCPUs (Intel Xeon).", "LAK Fermi sheets at 295 K, with their orbits in a magnetic field, in our DFT code, in which at least one calculation stopped for want of memory: 890 s on 16 vCPUs (Intel Xeon).", "LAK Fermi sheets at 295 K, with their orbits in a magnetic field, in our DFT code (16 atoms): 98 s on 16 vCPUs (AMD EPYC).", "HSE06 Fermi sheets at 295 K, with their orbits in a magnetic field, in our DFT code, in which at least one calculation stopped for want of memory: 375 s on 16 vCPUs (AMD EPYC).", "HSE06 Fermi sheets at 295 K, with their orbits in a magnetic field, in our DFT code (16 atoms): 165 s on 16 vCPUs (AMD EPYC).", "r²SCAN with spin–orbit coupling Fermi sheets at 295 K, with their orbits in a magnetic field, in our DFT code, in which at least one calculation stopped for want of memory: 1,281 s on 16 vCPUs (Intel Xeon).", "r²SCAN with spin–orbit coupling Fermi sheets at 295 K, with their orbits in a magnetic field, in our DFT code (16 atoms): 492 s on 16 vCPUs (Intel Xeon).", "r²SCAN Fermi sheets at 295 K, for the sum over their triangles, in our DFT code (16 atoms): 137 s on 16 vCPUs (Intel Xeon).", "PBEsol Fermi sheets at 295 K, for the sum over their triangles, in our DFT code (16 atoms): 99 s on 16 vCPUs (Intel Xeon).", "LAK Fermi sheets at 295 K, for the sum over their triangles, in our DFT code (16 atoms): 186 s on 16 vCPUs (Intel Xeon).", "HSE06 Fermi sheets at 295 K, for the sum over their triangles, in our DFT code (16 atoms): 136 s on 16 vCPUs (AMD EPYC).", "r²SCAN with spin–orbit coupling Fermi sheets at 295 K, for the sum over their triangles, in our DFT code (16 atoms): 269 s on 16 vCPUs (AMD EPYC)."]}